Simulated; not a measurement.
{"formula": "La3Cu2Zn3", "space_group": "Cmcm", "property": "Bader charges", "method": {"name": "r²SCAN, with Bader's analysis of the density", "program": "our DFT code", "known_error": "In our tests on over 100 crystals, our DFT code's and VASP's mean charges of an element differed by 0.01 e in the median, and by about 0.3 e at most, in perchlorates, where our DFT code's match a calculation with all the electrons."}, "notes": ["Sites are numbered by element in the order of the structure's list, and are given only where an element's atoms differ by 0.05 e or more.", "A Bader charge is not an oxidation state: in a salt it's usually smaller, and in an alloy it also counts how the atoms share the space.", "Our own script averages the atoms' charges, and gives any maximum of the density on a bond between two like atoms of a non-metal or metalloid to those atoms.", "Electrons between the atoms, as in an electride, count as an atom's unless the density has a maximum there."], "structure": {"cell": {"a": 4.596, "b": 10.084, "c": 15.369}, "sites": [["La", "4c", 0, 0.0974, 0.25], ["La", "8f", 0, 0.4049, 0.1044], ["Cu", "8f", 0, 0.2984, 0.5982], ["Zn", "4c", 0, 0.7974, 0.25], ["Zn", "8f", 0, 0.1207, 0.0377]], "relaxed_in": "r²SCAN", "starting_structure": "a calculated one from the Alexandria database"}, "values": {"mean_charges_e": {"La": 1.2, "Cu": -0.77, "Zn": -0.69}, "charges_of_unlike_sites_e": {"La1": 1.12, "La2": 1.24, "Zn1": -0.99, "Zn2": -0.54}, "mean_basin_volumes_Å3": {"La": 24.9, "Cu": 19.5, "Zn": 21.5}}, "ground_state": {"method": "r²SCAN", "program": "our DFT code", "energy_above_hull_meV_per_atom": 15, "magnetic_order": "none"}, "run_times": {"this_property": ["Our DFT code, r²SCAN single point with Bader charges (16 atoms, 288 k-points): 27 s on 16 vCPUs (AMD EPYC)."]}}